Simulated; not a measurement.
{"series": "Responses to fields and strains: Fluorite oxides with 1 Sr on cation sites and 1 anion vacancy, in a cell of 32 formula units, as a (001) film at -1% strain", "what_changes": "the host", "about": "These values are gathered from the members' own records, and the series may have further members that aren't given here. A pair of members is compared in the methods that have both. The methods disagree on it if two put it in opposite orders, each by more than any stated margin, and it's otherwise too close to tell if one is within that margin. Signs are counted likewise. A percentage is null where the mean size is within the margin. Agreement between methods doesn't show that they're right.", "quantities": [{"quantity": "the polar phase's static permittivity normal to the film", "methods_and_checks": ["DFT, for one domain at 0 K, from structures that the learned potential PET-MAD proposed. Each functional has its own relaxations. Against measurements, the static permittivity of stress-free cells in r²SCAN+rVV10 had errors of −31 to +145% (8 values) in HfO2 and its alloys and −11 to +27% (6 values) in ZrO2 and its alloys."], "members": [{"member": "Hf0.5Zr0.5O2", "r²SCAN+rVV10": 24.3, "r²SCAN": 24.9, "PBEsol": 25.1, "LDA": 24.0}, {"member": "HfO2", "r²SCAN+rVV10": 21.4, "r²SCAN": 22.0, "PBEsol": 22.4, "LDA": 21.2}, {"member": "ZrO2", "r²SCAN+rVV10": 27.1, "r²SCAN": 27.8, "PBEsol": 27.9, "LDA": 26.6}], "agreement": {"margin": 0.3, "all methods": {"on_each_member's_sign": {"agree": 3, "disagree": 0}, "on_each_pair's_order": {"agree": 3, "disagree": 0}}, "r²SCAN against r²SCAN+rVV10": {"on_each_member's_sign": {"agree": 3, "disagree": 0}, "on_each_pair's_order": {"agree": 3, "disagree": 0}, "mean_difference": 0.633, "mean_absolute_difference_as_percent_of_the_mean_size": 2.6, "mean_absolute_difference_in_changes_between_members_as_percent_of_their_mean_size": 1.8}, "PBEsol against r²SCAN+rVV10": {"on_each_member's_sign": {"agree": 3, "disagree": 0}, "on_each_pair's_order": {"agree": 3, "disagree": 0}, "mean_difference": 0.867, "mean_absolute_difference_as_percent_of_the_mean_size": 3.6, "mean_absolute_difference_in_changes_between_members_as_percent_of_their_mean_size": 3.5}, "LDA against r²SCAN+rVV10": {"on_each_member's_sign": {"agree": 3, "disagree": 0}, "on_each_pair's_order": {"agree": 3, "disagree": 0}, "mean_difference": -0.333, "mean_absolute_difference_as_percent_of_the_mean_size": 1.4, "mean_absolute_difference_in_changes_between_members_as_percent_of_their_mean_size": 5.3}}}, {"quantity": "the polar phase's e33, in C/m²", "methods_and_checks": ["DFT, for one domain at 0 K, from structures that the learned potential PET-MAD proposed. Each functional has its own relaxations. Signs are for an axis along the polarisation, as counted from the fluorite structure. This quantity wasn't checked against measurements in HfO2 or ZrO2."], "members": [{"member": "Hf0.5Zr0.5O2", "r²SCAN+rVV10": -1.23, "r²SCAN": -1.03, "PBEsol": -1.13, "LDA": -1.38}, {"member": "HfO2", "r²SCAN+rVV10": -1.13, "r²SCAN": -0.97, "PBEsol": -1.05, "LDA": -1.24}, {"member": "ZrO2", "r²SCAN+rVV10": -1.33, "r²SCAN": -1.09, "PBEsol": -1.22, "LDA": -1.53}], "agreement": {"margin": 0.015, "all methods": {"on_each_member's_sign": {"agree": 3, "disagree": 0}, "on_each_pair's_order": {"agree": 3, "disagree": 0}}, "r²SCAN against r²SCAN+rVV10": {"on_each_member's_sign": {"agree": 3, "disagree": 0}, "on_each_pair's_order": {"agree": 3, "disagree": 0}, "mean_difference": 0.2, "mean_absolute_difference_as_percent_of_the_mean_size": 16.3, "mean_absolute_difference_in_changes_between_members_as_percent_of_their_mean_size": 40.0}, "PBEsol against r²SCAN+rVV10": {"on_each_member's_sign": {"agree": 3, "disagree": 0}, "on_each_pair's_order": {"agree": 3, "disagree": 0}, "mean_difference": 0.0967, "mean_absolute_difference_as_percent_of_the_mean_size": 7.9, "mean_absolute_difference_in_changes_between_members_as_percent_of_their_mean_size": 15.0}, "LDA against r²SCAN+rVV10": {"on_each_member's_sign": {"agree": 3, "disagree": 0}, "on_each_pair's_order": {"agree": 3, "disagree": 0}, "mean_difference": -0.153, "mean_absolute_difference_as_percent_of_the_mean_size": 12.5, "mean_absolute_difference_in_changes_between_members_as_percent_of_their_mean_size": 45.0}}}, {"quantity": "the polar phase's d33 with its plane clamped, in pm/V", "methods_and_checks": ["DFT, for one domain at 0 K, from structures that the learned potential PET-MAD proposed. Each functional has its own relaxations. Signs are for an axis along the polarisation, as counted from the fluorite structure. This quantity wasn't checked against measurements in HfO2 or ZrO2."], "members": [{"member": "Hf0.5Zr0.5O2", "r²SCAN+rVV10": -3.2, "r²SCAN": -2.65, "PBEsol": -3.03, "LDA": -3.58}, {"member": "HfO2", "r²SCAN+rVV10": -2.83, "r²SCAN": -2.4, "PBEsol": -2.74, "LDA": -3.09}, {"member": "ZrO2", "r²SCAN+rVV10": -3.58, "r²SCAN": -2.9, "PBEsol": -3.36, "LDA": -4.08}], "agreement": {"margin": 0.05, "all methods": {"on_each_member's_sign": {"agree": 3, "disagree": 0}, "on_each_pair's_order": {"agree": 3, "disagree": 0}}, "r²SCAN against r²SCAN+rVV10": {"on_each_member's_sign": {"agree": 3, "disagree": 0}, "on_each_pair's_order": {"agree": 3, "disagree": 0}, "mean_difference": 0.553, "mean_absolute_difference_as_percent_of_the_mean_size": 17.3, "mean_absolute_difference_in_changes_between_members_as_percent_of_their_mean_size": 33.3}, "PBEsol against r²SCAN+rVV10": {"on_each_member's_sign": {"agree": 3, "disagree": 0}, "on_each_pair's_order": {"agree": 3, "disagree": 0}, "mean_difference": 0.16, "mean_absolute_difference_as_percent_of_the_mean_size": 5.0, "mean_absolute_difference_in_changes_between_members_as_percent_of_their_mean_size": 17.3}, "LDA against r²SCAN+rVV10": {"on_each_member's_sign": {"agree": 3, "disagree": 0}, "on_each_pair's_order": {"agree": 3, "disagree": 0}, "mean_difference": -0.38, "mean_absolute_difference_as_percent_of_the_mean_size": 11.9, "mean_absolute_difference_in_changes_between_members_as_percent_of_their_mean_size": 32.0}}}, {"quantity": "the tetragonal phase's static permittivity normal to the film, with its fourfold axis in the film's plane", "methods_and_checks": ["DFT, for one domain at 0 K, from structures that the learned potential PET-MAD proposed. Each functional has its own relaxations. Against measurements, the static permittivity of stress-free cells in r²SCAN+rVV10 had errors of −31 to +145% (8 values) in HfO2 and its alloys and −11 to +27% (6 values) in ZrO2 and its alloys."], "members": [{"member": "Hf0.5Zr0.5O2", "note": "In r²SCAN the tetragonal cell has distorted with the cell's own period, and only 52% of the Hf and Zr that could have eight bonds keep them. That can halve its permittivity. The other methods are in a less distorted form. The tetragonal phase's ions don't respond linearly to fields of ±1 MV/cm in r²SCAN+rVV10, so its linear values may hold only for much smaller ones.", "r²SCAN+rVV10": 85.1, "r²SCAN": 66.6, "PBEsol": 89.7, "LDA": 58.1}, {"member": "ZrO2", "r²SCAN+rVV10": 63.3, "r²SCAN": 78.5, "PBEsol": 68.4, "LDA": 51.0}], "agreement": {"margin": 0.6, "all methods": {"on_each_member's_sign": {"agree": 2, "disagree": 0}, "on_each_pair's_order": {"agree": 0, "disagree": 1}}, "r²SCAN against r²SCAN+rVV10": {"on_each_member's_sign": {"agree": 2, "disagree": 0}, "on_each_pair's_order": {"agree": 0, "disagree": 1}, "mean_difference": -1.65, "mean_absolute_difference_as_percent_of_the_mean_size": 22.7, "mean_absolute_difference_in_changes_between_members_as_percent_of_their_mean_size": 154.6}, "PBEsol against r²SCAN+rVV10": {"on_each_member's_sign": {"agree": 2, "disagree": 0}, "on_each_pair's_order": {"agree": 1, "disagree": 0}, "mean_difference": 4.85, "mean_absolute_difference_as_percent_of_the_mean_size": 6.5, "mean_absolute_difference_in_changes_between_members_as_percent_of_their_mean_size": 2.3}, "LDA against r²SCAN+rVV10": {"on_each_member's_sign": {"agree": 2, "disagree": 0}, "on_each_pair's_order": {"agree": 1, "disagree": 0}, "mean_difference": -19.6, "mean_absolute_difference_as_percent_of_the_mean_size": 26.5, "mean_absolute_difference_in_changes_between_members_as_percent_of_their_mean_size": 67.4}}}, {"quantity": "the monoclinic phase's static permittivity normal to the film, with its long axis (when stress-free) along the film's normal and its twofold axis in the film's plane", "methods_and_checks": ["DFT, for one domain at 0 K, from structures that the learned potential PET-MAD proposed. Each functional has its own relaxations. Against measurements, the static permittivity of stress-free cells in r²SCAN+rVV10 had errors of −31 to +145% (8 values) in HfO2 and its alloys and −11 to +27% (6 values) in ZrO2 and its alloys."], "members": [{"member": "Hf0.5Zr0.5O2", "r²SCAN+rVV10": 15.6, "r²SCAN": 15.9, "PBEsol": 16.2, "LDA": 15.3}, {"member": "HfO2", "r²SCAN+rVV10": 14.7, "r²SCAN": 15.0, "PBEsol": 15.3, "LDA": 14.6}, {"member": "ZrO2", "r²SCAN+rVV10": 16.5, "r²SCAN": 16.8, "PBEsol": 17.0, "LDA": 16.0}], "agreement": {"margin": 0.2, "all methods": {"on_each_member's_sign": {"agree": 3, "disagree": 0}, "on_each_pair's_order": {"agree": 3, "disagree": 0}}, "r²SCAN against r²SCAN+rVV10": {"on_each_member's_sign": {"agree": 3, "disagree": 0}, "on_each_pair's_order": {"agree": 3, "disagree": 0}, "mean_difference": 0.3, "mean_absolute_difference_as_percent_of_the_mean_size": 1.9, "mean_absolute_difference_in_changes_between_members_as_percent_of_their_mean_size": 0.0}, "PBEsol against r²SCAN+rVV10": {"on_each_member's_sign": {"agree": 3, "disagree": 0}, "on_each_pair's_order": {"agree": 3, "disagree": 0}, "mean_difference": 0.567, "mean_absolute_difference_as_percent_of_the_mean_size": 3.6, "mean_absolute_difference_in_changes_between_members_as_percent_of_their_mean_size": 5.6}, "LDA against r²SCAN+rVV10": {"on_each_member's_sign": {"agree": 3, "disagree": 0}, "on_each_pair's_order": {"agree": 3, "disagree": 0}, "mean_difference": -0.3, "mean_absolute_difference_as_percent_of_the_mean_size": 1.9, "mean_absolute_difference_in_changes_between_members_as_percent_of_their_mean_size": 22.2}}}]}